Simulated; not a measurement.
{"formula": "Sc12MgFe6", "space_group": "Im-3", "property": "magnetic ground state among collinear orders", "method": {"name": "r²SCAN", "program": "dft", "known_error": "On metals of V to Ni other than oxides and halides in our tests, it told rightly whether a magnet has a net moment or is an antiferromagnet in 82 of 96, made strong magnets' net moments 14% too large on average, and gave moments to 13 of 22 that have no magnetic order. Its competing phases and elements may have used any of our builds. Put on one zero, their energies agreed within 0.13 meV per atom in nine of ten, but about one magnetic run in fifty ended in another state."}, "notes": ["The moments are spins alone, and a site's is that within a sphere whose radius is about 0.4 of its atom's shortest bond.", "Moments that are too large can reverse the polarisation's sign, as they do in iron.", "r²SCAN puts the magnetic metals Cr, Fe and Co too low in energy beside many of their compounds, so one that has been made can seem unstable, most of all where that element is among its competing phases.", "In our tests r²SCAN made most magnetic metals' net moments too large, a few by over half. A weak moment can be several times too large, and even a large one may not be real."], "caution": "Some of these results are doubtful; see the notes after them.", "values": {"magnetic_order": "ferromagnetic", "kind_of_order_is_decided_in_this_method": true, "net_moment_μB_per_formula_unit": 7.39, "magnetisation_T": 0.22, "site_moments_μB": {"Sc": -0.2, "Mg": -0.04, "Fe": 2.07}, "spin_polarisation_at_fermi_level_percent": -9, "list_of_orders": [{"order": "parallel spins", "energy_meV_per_magnetic_atom": 0}, {"order": "spins opposed in none of the Fe–Fe pairs at 2.15 Å, 1/3 at 3.66 Å and all at 6.91 Å", "energy_meV_per_magnetic_atom": 50}, {"order": "spins opposed in 1/6 of the Fe–Fe pairs at 2.15 Å, 1/4 at 3.66 Å and 7/12 at 6.91 Å", "energy_meV_per_magnetic_atom": 63}, {"order": "spins opposed in none of the Fe–Fe pairs at 2.15 Å, 2/3 at 3.66 Å and none at 6.91 Å", "energy_meV_per_magnetic_atom": 79}, {"order": "spins opposed in all of the Fe–Fe pairs at 2.15 Å, half at 3.66 Å and none at 6.91 Å", "energy_meV_per_magnetic_atom": 187}]}, "structure": {"cell": {"a": 9.149}, "sites": [["Sc", "24g", 0, 0.1944, 0.2948], ["Mg", "2a", 0, 0, 0], ["Fe", "12e", 0.1173, 0, 0.5]], "relaxed_in": "r²SCAN", "starting_structure": "a calculated one from the Alexandria database"}, "ground_state": {"method": "r²SCAN", "program": "dft", "energy_above_hull_meV_per_atom": 127}, "notes_on_the_results": {"notes": ["By their coarse meshes of k-points, the list's energies can be several meV off.", "The polarisation is averaged over about 0.1 eV, and is negative since it favours the minority spin.", "This is the lowest state found from 13 collinear starts. The list's distances and energies, per Fe, are from rougher runs with fewer k-points, on the structure relaxed from parallel spins. With the two compared states relaxed and with the full k-points, the best other state lies 48 meV per Fe higher. The list leaves out further states, from +100 up."]}}